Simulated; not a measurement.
{"property": "binding of a point defect to a dislocation", "host": "AlAs", "host_structure": "zinc-blende", "dislocation": "90° Shockley partial", "burgers_vector": "1/6⟨112⟩, 2.32 Å long", "line": "⟨110⟩", "glide_plane": "{111}", "core": "Al core", "form": "glide set, with the double-period reconstruction", "defect": "interstitial Zn", "series": ["Interstitials at the 90° Shockley partial (Al core; double period) in AlAs, by defect", "Interstitial Zn at the dislocations of AlAs, by dislocation"], "definition": "The defect's energy in the perfect crystal less that at its best place found at the core, each over the same cell without it, so that a positive value means attraction. The defect is defined by the atoms added and removed, and may take any shape. The main value has the Fermi level at the middle of each method's own gap, and on each side the charge that HSE06 makes stable there, among those found. The cores' own bands keep their filling.", "cell": "A periodic cell of 576 atoms, 16.1 Å long along the line, has two straight dislocations of opposite sign, joined by a ribbon of intrinsic stacking fault. Each lies 20 Å from the nearest other, and the cell was strained to cancel its mean stress, except along the line. The two cores are chemically unlike, and can carry opposite charges, which shifts each one's electrostatic potential. One dislocation takes the defect.", "method": "Plane-wave PAW DFT in our DFT code, at 0 K, with no vibrations or spin–orbit coupling. Every run has a cutoff of 330 eV (the middle of its fade, and below the program's default for many elements), with our DFT code's larger frozen core for As, and Gaussian smearing of 0.01 eV. r²SCAN relaxed the structures, at its own lattice. The values in HSE06 and a dielectric-dependent r²SCAN hybrid (12.1% exact exchange, which is 1/ε∞ in r²SCAN) are single points on those. Each supercell's energy follows our DFT code's search for lower electronic states, magnetic ones included. The reference is a perfect supercell of 576 atoms with the same length along the line. Forces are under 0.02 eV/Å, at the k-point (¼, ¼, ¼). Charged cells have Kumagai and Oba's correction, with r²SCAN's static permittivity (a mean of 10.3), and the two cells are aligned by the potential at the atoms farthest from the cores. A charge counts only where our own test finds its carriers bound to the defect, and not spread through the cell or along a core. A carrier that only a hybrid's own relaxation would trap is missed.", "search": "At the core the learned potential PET-MAD made 96 relaxations, from unlike hollows and other places and from random leaps. At each charge of the main search another learned potential relaxed 76 starts. In 144 more in all, the interstitial had changed places with a near atom. DFT relaxed 22 structures: the lowest of those, and at other charges its own lowest and some with a bond opened. The perfect crystal was searched likewise, with 15 in DFT.", "known_errors": "This kind of calculation missed its small check against measurements. In Si, r²SCAN binds neutral O 44% and neutral B 90% more strongly than measured, and neutral Au 53% more weakly, though measurements average over sites. A weaker check of sites, mostly against images of nitride alloys, passed with 9 of 10: in eight cases in GaN, AlN and diamond (four from one experiment) r²SCAN puts the solute on the observed side of the core, as its size alone would, and in GaN it picks the dislocation that gathers more Al, but not the one that gathers more Mg. Binding energies in other hosts, and the charge levels, are unchecked. In 15 repeats, a cell with 1.8 times the atoms changed r²SCAN's binding by 0.025 eV (3%) on average, and by up to 0.08 eV (20%) for a charged dopant in GaAs. In 5, a longer line changed it by 0.016 eV (1%) on average. In 29 random cases, two searches from different seeds, one twice as wide and neither with exchanges of atoms, gave main values within 0.05 eV in 25. For a vacancy and an interstitial in SiC they differed by 0.6 and 0.7 eV (19 and 66%). In 6 cases the energy at some charge differed by over 0.1 eV, so the other charges and the levels are less sure. On 67 bindings in 14 semiconductors, r²SCAN in VASP differed by 0.024 eV (2%) on average, and at most by 0.18 eV (43%), for Cu in InP. That leaves out five in which VASP ended in another spin state, and those in which it gave no value. In 58 tests of r²SCAN, PBEsol and RPBE on small cells, these settings gave forces within 0.5% of those at 600 eV with the default cores.", "doubts": ["A charged defect's binding here includes the electrostatic potential of a charged line, which depends on the distance to the other core, and in a real crystal on its screening."], "charge": {"at_the_core": 2, "in_the_perfect_crystal": 2}, "binding_energy_eV": {"r²SCAN": 1.67, "HSE06": 1.6, "dielectric-dependent r²SCAN hybrid": 1.68}, "agreement": "All find attraction. They span 0.08 eV, or 5% of their mean size.", "by_charge": {"+3": {"r²SCAN at the core": "3 Al + 2 As at 2.43–2.65 Å, 1.0 μB, but not stable while the clean core is neutral, so the core itself may hold these carriers", "r²SCAN in the perfect crystal": "not calculated"}, "+2": {"r²SCAN at the core": "3 Al + 2 As at 2.44–2.66 Å, 0.0 μB", "r²SCAN in the perfect crystal": "4 As + 6 Al at 2.49–2.96 Å, 0.0 μB", "binding_eV": {"r²SCAN": 1.67, "HSE06": 1.6}}, "+1": {"r²SCAN at the core": "2 As + 4 Al at 2.53–2.92 Å, 1.0 μB", "r²SCAN in the perfect crystal": "4 Al + 6 As at 2.59–2.87 Å, 1.0 μB", "binding_eV": {"r²SCAN": 1.31}}, "0": {"r²SCAN at the core": "6 Al + 4 As at 2.71–3.29 Å, 0.0 μB", "r²SCAN in the perfect crystal": "4 Al + 6 As at 2.54–2.90 Å, 0.0 μB", "binding_eV": {"r²SCAN": 1.13, "HSE06": 1.24}}, "−1": {"r²SCAN at the core": "not calculated", "r²SCAN in the perfect crystal": "3 As + 2 Al at 2.38–2.92 Å, 1.0 μB, and metastable, as freeing carriers to a band gains 0.62 eV"}, "−2": {"r²SCAN at the core": "changes the other dislocation's bonds, probably by passing carriers to it", "r²SCAN in the perfect crystal": "3 As + 4 Al at 2.45–2.74 Å, 0.0 μB, and metastable, as freeing carriers to a band gains 0.77 eV"}}, "charge_levels": {"about": "Transitions between the charges that count, in eV above the perfect crystal's valence edge, so with no shallow, hydrogen-like ones. HSE06 has only the charges that r²SCAN makes stable in or near its gap, at the core or in the crystal. The core's are given only within the window in which the clean core stays neutral, as judged by the clean array's bands and by opening a bond to trap two carriers. Here it's narrowed by a deeper trap, which separate runs found by relaxing a guest's charged form without the guest.", "r²SCAN": {"crystal's_gap": 1.81, "in_the_perfect_crystal": {"+2/0": 1.06}, "window": [0.81, 1.29], "at_the_core": "none found", "binding_eV_with_the_Fermi_level_at_the_window's_ends": [1.67, 1.21]}, "HSE06": {"crystal's_gap": 2.09, "in_the_perfect_crystal": {"+2/0": 1.34}, "window": [0.97, 1.68], "at_the_core": {"+2/0": 1.52}, "binding_eV_with_the_Fermi_level_at_the_window's_ends": [1.6, 1.24]}}, "by_place": {"about": "r²SCAN's binding at each unlike place that it relaxed, with the charge +2 there and in the perfect crystal.", "columns": ["x from the core's middle (Å)", "y", "the clean site's volume (% over the crystal's)", "nearest atoms", "binding (eV)"], "rows": [[0.9, 1.0, 1.3, "3 Al + 2 As at 2.44–2.66 Å", 1.67], [-1.1, 0.9, 0.8, "3 Al + 2 As at 2.44–2.65 Å", 1.67], [-0.3, 0.5, 0.7, "3 As + 1 Al at 2.35–2.63 Å", 1.45], [-0.1, 0.6, 1.8, "3 As at 2.38–2.41 Å", 1.38]]}, "structures_in_r²SCAN": {"about": "Of the main states. Atoms are given in Å from the guest, with z along the line, and at the core y normal to {111}. The crystal's nearest neighbours are 2.46 Å apart. An interstitial's clean site is the six nearest atoms of the clean cell. A Löwdin charge depends on its basis, and suits only a comparison of the two places.", "clean_core": {"period_ang": 8.03, "in_8.03_ang_of_line": {"rings_of_3_4_5_or_7_atoms": {"5": 4, "7": 8}, "atoms_without_their_four_usual_neighbours": {"Al bonded to 1 Al and 3 As": 4}}, "shortest_and_longest_bonds_ang": {"Al–As": [2.4, 2.6], "Al–Al": [2.57, 2.58]}, "least_and_greatest_bond_angle_deg": [92, 136]}, "at_the_core": {"ang_from_the_core's_middle": 1.3, "side": "the extra half-plane's (compressed)", "clean_site's_Voronoi_volume_percent_over_the_crystal's": 1.3, "electron's_potential_energy_at_the_clean_site_over_the_far_atoms'_eV": 0.75, "nearest_atoms": "3 Al + 2 As at 2.44–2.66 Å", "host_atoms_that_moved_over_0.3_bonds": 0, "Lowdin_charge_e": 1.24, "moment_added_to_the_cell_muB": 0.0, "charge_correction_eV": 0.28, "atoms": ["Zn 0.00 0.00 0.00", "Al 2.21 -0.23 1.01", "As -1.93 -1.43 0.56", "As -0.98 1.99 -1.19", "Al -0.61 -0.36 2.45", "Al -1.79 -0.38 -1.93", "Al 1.33 2.86 -1.20", "As 2.46 2.17 0.86", "As 3.08 -1.30 -1.06", "As -1.02 2.02 2.81", "Al -2.14 2.85 0.82", "As -0.19 -1.34 -3.49", "Al 2.11 -0.52 -3.16", "Al -1.17 -3.82 0.78", "Al 1.27 2.88 2.86", "Al -4.21 -0.48 0.90", "As 2.34 1.94 -3.20"]}, "in_the_perfect_crystal": {"nearest_atoms": "4 As + 6 Al at 2.49–2.96 Å", "host_atoms_that_moved_over_0.3_bonds": 0, "Lowdin_charge_e": 1.39, "moment_added_to_the_cell_muB": 0.0, "charge_correction_eV": 0.28, "atoms": ["Zn 0.00 0.00 0.00", "As 2.34 0.83 0.00", "As -0.01 -2.49 0.00", "As -1.18 0.83 -2.03", "As -1.18 0.83 2.04", "Al 2.41 -1.70 0.01", "Al 1.20 1.71 -2.08", "Al -1.21 -1.70 -2.08", "Al 1.20 1.71 2.09", "Al -1.21 -1.70 2.09", "Al -2.42 1.71 0.01"]}}, "run_times": ["r²SCAN relaxation of the host alone in the dipole's cell, with a search for lower electronic states, in our DFT code (576 atoms): 30 s on one H100.", "a search of a defect's sites and shapes, with the learned potential PET-MAD, 2 runs (576 atoms): 318 to 361 s each on 16 vCPUs (AMD EPYC, Intel Xeon).", "r²SCAN relaxation of the defect in the dipole's cell, with a search for lower electronic states, in our DFT code, 22 runs (577 atoms): 32 to 171 s each on one H100.", "relaxations with a learned potential, and not DFT, 15 runs (577 atoms): 6 to 20 s each on one shared H100.", "HSE06 single point of the defect in the dipole's cell, with a search for lower electronic states, in our DFT code, 3 runs (577 atoms): 51 to 52 s each on one H100.", "HSE06 single point of the host alone in the dipole's cell, with a search for lower electronic states, in our DFT code (576 atoms): 49 s on one H100.", "r²SCAN relaxation of carriers that the clean core traps, in the dipole's cell, with a search for lower electronic states, in our DFT code, 2 runs (576 atoms): 29 to 52 s each on one H100.", "HSE06 single point of carriers that the clean core traps, in the dipole's cell, with a search for lower electronic states, in our DFT code (576 atoms): 49 s on one H100.", "dielectric-dependent r²SCAN hybrid single point of the defect in the dipole's cell, with a search for lower electronic states, in our DFT code (577 atoms): 71 s on one H100.", "dielectric-dependent r²SCAN hybrid single point of the host alone in the dipole's cell, with a search for lower electronic states, in our DFT code (576 atoms): 77 s on one H100.", "r²SCAN relaxation of the host alone in the perfect supercell, with a search for lower electronic states, in our DFT code (576 atoms): 24 s on one H100.", "r²SCAN relaxation of the defect in the perfect supercell, with a search for lower electronic states, in our DFT code, 15 runs (577 atoms): 27 to 56 s each on one H100.", "HSE06 single point of the defect in the perfect supercell, with a search for lower electronic states, in our DFT code, 2 runs (577 atoms): 49 to 50 s each on one H100.", "HSE06 single point of the host alone in the perfect supercell, with a search for lower electronic states, in our DFT code (576 atoms): 50 s on one H100.", "dielectric-dependent r²SCAN hybrid single point of the defect in the perfect supercell, with a search for lower electronic states, in our DFT code (577 atoms): 69 s on one H100.", "dielectric-dependent r²SCAN hybrid single point of the host alone in the perfect supercell, with a search for lower electronic states, in our DFT code (576 atoms): 72 s on one H100."]}